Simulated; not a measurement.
{"formula": "Ta3N5", "space_group": "Cmcm", "property": "the electronic and static permittivities, Born charges and optical vibrations at Γ", "method": {"name": "the dielectric response, starting from the crystal as relaxed in B3LYP", "program": "our DFT code", "run_in": "B3LYP", "as_run": ["Our DFT code calculated the response to a field and the vibrations at Γ by perturbation theory in B3LYP, for the relaxed crystal. The force constants come from a coarser k-mesh than usual, and are corrected by the change that r²SCAN shows between the two."], "by_quantity": ["birefringence: B3LYP, of the electrons alone, at long wavelengths; in size", "refractive index: B3LYP, of the electrons alone, at long wavelengths"], "in_general": "Perturbation theory gives the electronic permittivity and, except in most magnets, the Born charges. Where it can't take the ground state's functional, another stands in. Harmonic vibrations give the ions' part. Against measurements, r²SCAN's electronic permittivity was typically 5% off (HSE06's 2%), at worst 31% high or 66% low, and the top frequency 3%. Across 120 crystals, r²SCAN's static permittivity was typically 4% off below 20, and 21% above. Our DFT code gives the electrons' response and force constants. A repeat uses VASP. Our own scripts take slopes where runs give only forces or Berry phases, impose symmetry and sum rules, find the modes, and apply Gonze and Lee's formulas.", "caveats": ["Those differ slightly, which adds to the error of any difference between the runs, and can by itself fail a check."]}, "notes": ["Our DFT code calculated the response to a field and the vibrations at Γ by perturbation theory in B3LYP, for the relaxed crystal. The force constants come from a coarser k-mesh than usual, and are corrected by the change that r²SCAN shows between the two."], "structure": {"cell": {"a": 3.886, "b": 10.337, "c": 10.389}, "sites": [["Ta", "4c", 0, 0.1954, 0.25], ["Ta", "8f", 0, 0.133, 0.5604], ["N", "4c", 0, 0.7624, 0.25], ["N", "8f", 0, 0.0469, 0.1178], ["N", "8f", 0, 0.3071, 0.0749]], "relaxed_in": "B3LYP", "starting_structure": "a measured one from the Crystallography Open Database"}, "values": {"electronic_permittivity": 8.53, "static_permittivity": 46.0, "refractive_index": 2.92, "birefringence": 0.115, "lowest_optical_vibration_at_Γ_in_cm⁻¹": 85, "highest_vibration_at_Γ_without_the_longitudinal_shift_in_cm⁻¹": 890, "highest_vibration_at_Γ_with_the_longitudinal_shift_in_cm⁻¹": 957}, "notes_on_the_results": {"notes": ["Electronic permittivity ε∞, with the ions held: 8.59 along a, 8.83 along b and 8.16 along c, with a mean of 8.53. Well below the gap and above the vibrations, the mean gives a refractive index of 2.920, and the birefringence is 0.115.", "Born charges in e, as means over directions: Ta1 +7.43 (principal values +6.63, +7.05 and +8.61), Ta2 +6.79 (principal values +5.48, +6.98 and +7.92), N1 −4.33 (principal values −6.24, −4.06 and −2.68), N2 −4.04 (principal values −6.83, −4.21 and −1.08), N3 −4.30 (principal values −6.30, −3.60 and −3.00).", "Static permittivity, with the ions free and the cell held: 33.7 along a, 40.5 along b and 64.0 along c, with a mean of 46.0. Of the 37.5 that the ions add to the mean, 7.28 comes from the vibration at 301 cm⁻¹ (kinetic energy 91% N), 7.00 from that at 437 cm⁻¹ (95% N) and 6.32 from that at 257 cm⁻¹ (83% N and 17% Ta). The lowest vibration that adds 0.1 or more is at 85 cm⁻¹ (93% Ta), and adds 4.92. The polar vibrations' mean frequency, weighted by what each adds and taken over inverse squares, is 187 cm⁻¹.", "Optical vibrations at Γ, without the longitudinal shift, run from 85 to 890 cm⁻¹, and number 45. The lowest one's kinetic energy is 93% Ta, and the highest one's 100% N. With the field that a long polar wave brings, the highest frequency in any direction is 957 cm⁻¹."]}, "run_times": {"this_calculation": ["Our DFT code, B3LYP DFPT Γ-point phonons with their ground state (16 atoms, 24 k-points): 13 min on 16 vCPUs (Intel Xeon).", "Our DFT code, r²SCAN DFPT Γ-point phonons with their ground state, 2 runs (16 atoms): 26 s (80 k-points) and 28 s (24 k-points) on 16 vCPUs.", "Our DFT code, B3LYP single point (16 atoms, 24 k-points): 10 s on 16 vCPUs (AMD EPYC).", "Our DFT code, B3LYP DFPT permittivity and Born charges with their ground state (16 atoms, 24 k-points): 8.1 min on 16 vCPUs (Intel Xeon).", "Our DFT code, B3LYP DFPT permittivity and Born charges with their ground state (16 atoms, 96 k-points): 7.9 min on 32 vCPUs (AMD EPYC).", "Our DFT code, r²SCAN DFPT permittivity and Born charges with their ground state (16 atoms, 24 k-points): 23 s on 16 vCPUs (AMD EPYC).", "Our DFT code, r²SCAN DFPT permittivity and Born charges with their ground state (16 atoms, 80 k-points, further k-points of its own for the field's response): 18 s on 16 vCPUs (AMD EPYC).", "Together these used 10 vCPU-hours."]}}